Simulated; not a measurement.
{"formula": "Li2B6O9F2", "space_group": "Cc", "property": "point defect", "of": {"defect": "Si on B's site", "site": ["B", "4a", 0.039, 0.3683, 0.6027]}, "method": {"name": "r²SCAN supercell at one k-point, searched from several starting structures in PBEsol, corrected for its size, and set against HSE06's band edges", "program": "VASP 6.6.1, with our DFT code for the band edges and the permittivity, and pydefect 0.10.1 for the correction"}, "notes": ["Only the nearest neighbours are listed, so longer bonds may be left out.", "The remaining notes are on the crystal's structure and ground state.", "The gap in r²SCAN is typically 20 to 30% too narrow, by our tests."], "caution": "Some of these results are doubtful; see the notes after them.", "structure": {"cell": {"a": 4.817, "b": 16.19, "c": 10.027, "beta": 91.91}, "sites": [["Li", "4a", 0, 0.036, 0], ["Li", "4a", 0.0807, 0.2545, 0.17], ["B", "4a", -0.007, 0.0951, 0.707], ["B", "4a", 0.039, 0.3683, 0.6027], ["B", "4a", 0.2295, 0.2573, 0.4608], ["B", "4a", 0.245, 0.4663, 0.765], ["B", "4a", 0.3429, 0.1634, 0.8754], ["B", "4a", 0.4835, 0.148, 0.3419], ["O", "4a", 0.0235, 0.269, 0.3651], ["O", "4a", 0.1549, 0.4178, 0.868], ["O", "4a", 0.1813, 0.153, 0.7664], ["O", "4a", 0.192, 0.4442, 0.6355], ["O", "4a", 0.2514, 0.3057, 0.5701], ["O", "4a", 0.342, 0.1174, 0.9892], ["O", "4a", 0.3822, 0.1636, 0.2157], ["O", "4a", 0.3951, 0.4656, 0.3027], ["O", "4a", 0.4248, 0.1974, 0.4483], ["F", "4a", 0.1241, 0.054, 0.6004], ["F", "4a", 0.2654, 0.3597, 0.1516]], "relaxed_in": "r²SCAN", "starting_structure": "a calculated one from the Materials Project"}, "values": {"stable_charges": null, "transition_levels": null, "formation_energy_with_fermi_level_at_valence_band_top_eV": null, "formation_energy_with_fermi_level_in_mid_gap_eV": null}, "ground_state": {"method": "r²SCAN", "program": "our DFT code", "energy_above_hull_meV_per_atom": 0, "magnetic_order": "none"}, "notes_on_the_results": {"notes": ["Charges from +1 to −3 were calculated, in a supercell of 114 atoms whose images lie 10.9 Å apart. There, at one mean-value k-point, away from Γ, VASP relaxed 21 defect structures with PBEsol, and then, with r²SCAN, the best at each charge that the defect held. A relaxation stops, often at its first step in the second functional, once it is predicted to gain under 4 meV more in the first or 8 meV in the second, and that gain is counted. One that runs out of steps may have up to 50 meV left. The size correction (after Kumagai and Oba) uses a static permittivity of 4.5 to 4.9 by axis. Of three sites it is on the one that is lowest at a charge of +1, by 0.70 and 1.19 eV in PBEsol. Its other charges were started only there, and on another site its levels may differ. Of the six sites that B has, only three were calculated.", "The band edges are HSE06's, by our DFT code, 8.1 eV apart. Aligned by the mean electrostatic potential, HSE06's valence-band top lies 0.85 eV below r²SCAN's, and its conduction-band bottom 0.34 eV above r²SCAN's, whose gap is 6.93 eV with the supercell's settings. Unless it is said below, a deep level stays put while those edges move, so its depth changes by that edge's shift.", "The defect's levels aren't settled, since at a charge of −3 the whole cell rearranged. Started from the same rearrangement, the perfect supercell gains nothing that matters in PBEsol, so the rearrangement is the defect's own, and reaches too far for this cell.", "The study goes on without counting those runs of the defect, so none of the numbers below is settled. That leaves no calculated state at a charge of −3, though one there may be stable. It may lie far lower, so any formation energy below may be far too high, and any charge beyond those that were calculated is a guess. As the Fermi level rises through the gap, the defect's charge goes from +1 to −1, then −2. (+1/−1) lies 5.72 eV above the valence-band top and 2.39 eV below the conduction-band bottom. It takes more than one electron at once (negative U), and there the charge 0 lies 0.85 eV higher. (−1/−2) lies 7.82 eV above the valence-band top and 0.29 eV below the conduction-band bottom. A missing state could only deepen the donor level.", "At a charge of +1, it has 4 O at 1.61 to 1.64 Å, where B had 4 O at 1.47 Å, and one Li atom has moved 0.8 Å away from the defect's site. At a charge of −1, it has 3 O at 1.66 to 1.68 Å, where B had 4 O at 1.47 Å (of which 1 O is now 2.71 Å away), and lies 0.4 Å off the site, and one O atom has moved 1.7 Å away from the defect's site. At a charge of −2, with one unpaired electron and 66% of the atoms' spin on one B, it has 3 O at 1.63 to 1.71 Å, where B had 4 O at 1.47 Å (of which 1 O is now 2.72 Å away), and lies 0.5 Å off the site, and one O atom has moved 1.7 Å away from the defect's site.", "Formation energy, not settled: 0.65 eV with the Fermi level in mid-gap (−3.41 eV at the valence-band top and −0.37 eV at the conduction-band bottom), under the conditions of growth that favour the defect most, with chemical potentials, counted from the elements at 0 K, of −0.81 eV for Si and −0.19 eV for B, in equilibrium with solid LiF from the Materials Project, solid B₆O from the Materials Project and solid SiO₂ from the Materials Project. Where the energy is below zero, the defect would form until it had moved the Fermi level.", "At a charge of −2 the defect can capture a hole from the valence-band top, which frees 7.82 eV. Its luminescence isn't settled, since its levels aren't, so these numbers are only for information. The atoms then move, by 3.2 amu^½ Å in mass-weighted distance, and give 2.33 eV to phonons, so the emission peaks at 5.49 eV. Of that relaxation, 0.39 eV is the correction for the cell's size, mostly for the ions' polarisation beyond it. The motion and its forces are only those within the cell. By the forces that set off that motion, the phonons' mean energy is 101 meV, and so the Huang–Rhys factor is 23. That makes the band 1.14 eV wide at half its height in the cold, and 1.17 eV at 300 K. The two states' parabolas cross 3.2 eV up, which is the classical barrier to capture without light. Any error in HSE06's gap passes into these energies.", "At a charge of −3 at least one starting structure didn't settle, or rearranged the whole cell, and is left out. That near the conduction-band bottom, and at so high a charge, (−1/−2) may not lie in the gap at all, given the error of the correction for the cell's size.", "These further numbers aren't settled. A state at a charge of −3 isn't counted, since the whole cell rearranged. If it is counted, then by r²SCAN's own states, at +1, 0, −1, −2 and −3, (−1/−3) lies 1.13 eV below the conduction-band bottom."], "on_the_method": {"known_error": "Twenty donors' levels were 0.15 eV from measured ones on average, but the seven deeper than 0.1 eV were 0.4 off and the worst 1.4; formation energies were 0.5 eV off for Schottky and Frenkel pairs, nearly all in halides, and a like calculation of neutral oxygen vacancies was 0.8 eV off."}}, "run_times": {"this_property": ["Our DFT code, r²SCAN single point (38 atoms, 30 k-points): 26 s on 4 vCPUs (Intel Xeon).", "Our DFT code, HSE06 single point with band energies (38 atoms, 20 k-points, bands at 1 k-point): 94 s on 16 vCPUs (AMD EPYC).", "Our DFT code, r²SCAN single point with band energies (38 atoms, 48 k-points, bands at 4 k-points): 9 s on 16 vCPUs (AMD EPYC).", "Our DFT code, r²SCAN DFPT Γ-point phonons, permittivity and Born charges with their ground state (38 atoms, 30 k-points, further k-points of its own for the field's response): 99 s on 16 vCPUs (AMD EPYC).", "pydefect, finite-size charge corrections, 26 runs: 2 to 5 s each on 4 vCPUs, summing to 67 s.", "Its runs, timed or not, include those on the perfect crystal, and any on an element, but not those behind its hull of competing phases."]}}